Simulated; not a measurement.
{"formula": "YWN2", "space_group": "Pnma", "property": "Bader charges", "method": {"name": "r²SCAN, with Bader's analysis of the density", "program": "our DFT code", "known_error": "In our tests on over 100 crystals, our DFT code's and VASP's mean charges of an element differed by 0.01 e in the median, and by about 0.3 e at most, in perchlorates, where our DFT code's match a calculation with all the electrons."}, "notes": ["Sites are numbered by element in the order of the structure's list, and are given only where an element's atoms differ by 0.05 e or more.", "A Bader charge is not an oxidation state: in a salt it's usually smaller, and in an alloy it also counts how the atoms share the space.", "Our own script averages the atoms' charges, and gives any maximum of the density on a bond between two like atoms of a non-metal or metalloid to those atoms.", "Electrons between the atoms, as in an electride, count as an atom's unless the density has a maximum there.", "The values leave out spin–orbit coupling."], "values": {"mean_charges_e": {"Y": 1.96, "W": 1.42, "N": -1.69}, "charges_of_unlike_sites_e": {"N1": -1.74, "N2": -1.64}, "mean_basin_volumes_Å3": {"Y": 11.7, "W": 13.2, "N": 11.5}}, "structure": {"cell": {"a": 5.715, "b": 3.191, "c": 10.5}, "sites": [["Y", "4c", 0.0785, 0.25, 0.1458], ["W", "4c", 0.4358, 0.25, 0.9065], ["N", "4c", 0.1651, 0.25, 0.7503], ["N", "4c", 0.2617, 0.25, 0.4927]], "relaxed_in": "r²SCAN", "starting_structure": "a calculated one, made by putting other elements into a structure from the Materials Project or the Crystallography Open Database and relaxing it with the learned potential PET-OMat"}, "ground_state": {"method": "r²SCAN", "program": "our DFT code", "energy_above_hull_meV_per_atom": 0, "magnetic_order": "none"}, "run_times": {"this_property": ["Our DFT code, r²SCAN single point with Bader charges (16 atoms, 504 k-points): 13 s on 16 vCPUs (AMD EPYC)."]}}